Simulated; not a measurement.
{"formula": "YPdTeO6", "space_group": "P-31c", "property": "effective masses", "method": {"name": "r²SCAN without spin–orbit coupling or phonons, as the bare bands' conductivity masses, averaged over each edge's carriers at 300 K", "program": "The DFT code and BoltzTraP2 26.3.1", "known_error": "We have no test on magnets or on bands as narrow as its electrons' and holes', whose masses depend strongly on the functional, and whose real carriers often hop as small polarons."}, "notes": ["A carrier's mass is the harmonic mean over directions.", "The distance to the next band is the least at one k-point, among the states within 0.1 eV of the edge.", "The masses are averaged over magnetic domains.", "Spin–orbit coupling on its heavy atoms can change the masses markedly.", "The moments are held in their order, which a real crystal may have lost at 300 K. Another order, even of nearly the same energy, can halve or double a heavy mass.", "Values are capped at 50 mₑ. A heavier mass is only rough, and the interpolation's noise can make it far too light.", "The remaining notes are on the crystal's structure and ground state.", "r²SCAN can choose the wrong magnetic order, or give one to a crystal that really has none."], "caution": "Some of these results are doubtful; see the notes after them.", "values": {"electron_mass_mₑ": 8.2, "electron_masses_by_direction_mₑ": {"in the ab plane": 5.7, "along c": "over 50"}, "electron_density_of_states_mass_mₑ": 14, "effective_density_of_conduction_states_at_300_K_per_cm3": 1.3e+21, "conduction_bottom_at": "M", "distance_to_the_next_conduction_band_of_its_spin_eV": 0.25, "hole_mass_mₑ": 6.0, "hole_masses_by_direction_mₑ": {"in the ab plane": 4.0, "along c": "over 50"}, "hole_density_of_states_mass_mₑ": 6.1, "effective_density_of_valence_states_at_300_K_per_cm3": 3.8e+20, "valence_top_at": "A", "distance_to_the_next_valence_band_of_its_spin_eV": 1.18}, "structure": {"cell": {"a": 5.25, "c": 9.664}, "sites": [["Y", "2b", 0, 0, 0], ["Pd", "2c", "1/3", "2/3", 0.25], ["Te", "2d", "2/3", "1/3", 0.25], ["O", "12i", 0.024, 0.3674, 0.6377]], "relaxed_in": "r²SCAN", "starting_structure": "a calculated one from the Alexandria database"}, "ground_state": {"method": "r²SCAN", "program": "dft", "energy_above_hull_meV_per_atom": 16, "magnetic_order": "antiferromagnetic"}, "notes_on_the_results": {"notes": ["Electrons, whose edge lies at M: 5.69 mₑ in the ab plane and 78 along c, with a harmonic mean of 8.24. Their density-of-states mass, with all bands and valleys, is 14.1 mₑ. At the edge's own wavevector, the next band of its spin lies 0.48 eV higher. Among the states within 0.1 eV of the edge, that vertical distance falls to about 0.25 eV.", "Holes, whose edge lies at A: 4.05 mₑ in the ab plane and 240 along c, with a harmonic mean of 6.03. Their density-of-states mass, with all bands and valleys, is 6.14 mₑ. At the edge's own wavevector, the next band of its spin lies 1.58 eV lower. Among the states within 0.1 eV of the edge, that vertical distance falls to about 1.18 eV.", "The gap of these bands, 0.75 eV, is well under HSE06's, 2.15, so their edges may be other states than the real ones, or have other shapes.", "The remaining notes are on the crystal's structure and ground state.", "A distortion to a lower symmetry strains the crystal by up to 1.9% and shifts atoms by up to 0.07 Å, which is averaged out in the structure that is given.", "Without a U, the gap in r²SCAN of a compound with moments on an open d shell can be several times too narrow."]}, "run_times": {"this_property": ["r²SCAN single point with band energies, 4 runs (18 atoms, 160 k-points, spin-polarised): from 39 s (bands at 78 k-points) to 87 s (bands at 320 k-points) on 16 vCPUs (AMD EPYC), summing to 4.7 min.", "BoltzTraP2, band interpolation and Boltzmann transport (18 atoms, 6 bands, 312 irreducible k-points): 4 s on 4 vCPUs (Intel Xeon).", "Together these used 75 vCPU-minutes."]}}